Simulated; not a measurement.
{"title": "CH₃F breaking the Si–N back bond of (*N)₂SiF₂, on amorphous Si₃N₄ with 4.3 F and 4.3 NH per nm² (after 1 HF), at site 1", "sort": "cleavage of a back bond", "process": "chemical etching, by neutral molecules or atoms in a vacuum, with no ions, light or solvent", "equation": "(*N)₂SiF₂ + CH₃F(g) → (*N)SiF₃ + *N(CH₃)", "notation": "A star marks an atom that is bound to the rest of the solid, a dot a dangling bond, and (g) one molecule or atom in the gas.", "surface": "amorphous Si₃N₄ with 4.3 F and 4.3 NH per nm². The surface had already been through (*N)₃SiF + HF(g) → (*N)₂SiF₂ + *NH. Each earlier step gave the lowest such product that a search found, whatever its barrier. The values are those of this slab's site 1 alone, and a glass's other sites can differ widely, even with the same formula.", "molecules": ["CH₃F, fluoromethane"], "series": [{"series": "A molecule breaks one of a surface atom's bonds (the proton's relay: none; the surface: amorphous Si₃N₄ with 4.3 F and 4.3 NH per nm²; the site: 1; the bond: to *N (a back bond); the atom's end groups: F₂; the atom's bonds to the solid: 2; the earlier steps: 1 × HF)", "what_changes": "the etchant", "here": "CH₃F"}, {"series": "A molecule breaks one of a surface atom's bonds (the etchant: CH₃F; the proton's relay: none; the atom's end groups: F₂; the atom's bonds to the solid: 2; the earlier steps: 1 × HF; the kind of bond: one to the solid)", "what_changes": "the surface and its site", "here": "amorphous Si₃N₄ with 4.3 F and 4.3 NH per nm²; site 1; (*N)₂SiF₂; bond to *N (a back bond)"}, {"series": "A molecule breaks one of a surface atom's bonds (the etchant: CH₃F; the proton's relay: none; the surface: amorphous Si₃N₄ with 4.3 F and 4.3 NH per nm²; the site: 1; the atom's end groups at first: F; the kind of bond: one to the solid; the earlier steps' gas: HF)", "what_changes": "the number of earlier steps on that atom", "here": "1, (*N)₂SiF₂, bond to *N (a back bond)"}], "method": {"slab": "The slab was cut from a glass that learned NEP potentials quenched from the melt, and that r²SCAN+rVV10 relaxed to zero stress. Its lower part is held, and the cut bonds there are capped with H. The learned PET-MAD-S 1.6 annealed both the glass and the slab's top, and r²SCAN+rVV10 then chose among several forms. For this record DFT relaxed all but the 39 held atoms of the slab's 97 (Si₃₁N₄₁H₁₉F₆), in a periodic cell of 10.73 by 10.87 Å at 87° (1.16 nm²) that is 25 Å high. The cell's sides and the held atoms' places were set beforehand, with our DFT code, another plane-wave PAW code.", "dft": "Plane-wave PAW DFT in VASP 6.6.1, with a cutoff of 500 eV, the Γ point alone, Gaussian smearing of 0.01 eV and a dipole correction. Each gas is one molecule in a box, at the same cutoff. The PAW datasets are VASP's C_GW_new, F_GW_new, H_GW, N_GW_new and Si, whose projectors are applied in real space on slabs. Structures were converged on r²SCAN+rVV10's own forces, to 0.03 eV/Å unless a doubt says otherwise, by our optimiser, in which a learned potential only chooses the next point. Each energy is then a single point from a fresh start, with its total moment held at a whole number. Where a closed shell on a slab had orbitals that polarise easily, or a narrow gap, a start with opposed moments was tried too, and a triplet if that won, if the gap was narrow or, in r²SCAN+rVV10, if one atom had filled and empty levels close together. A molecule with a small gap was tried at other total moments. Other methods began from r²SCAN+rVV10's moments, and on a slab kept an open shell's total. The lowest state is given, and that search can miss a lower one. The values in HSE06-D3(BJ), rev-vdW-DF2 and RPBE are such single points on r²SCAN+rVV10's structures, and not those methods' own minima or saddles. RPBE has no dispersion term, so can put a state that dispersion binds, as it does a large adsorbed molecule, far too high. Short launches in RPBE start each run, seed its spins, and print the charges of r²SCAN+rVV10's orbitals, which they then hold still. Their energies and forces, of which VASP can warn, aren't used. HSE06's exact exchange is on VASP's coarser grid (PRECFOCK = Fast), which by an estimate puts about 1% of such cases off by 0.02 to 0.05 eV, or over 10% of a small value.", "search": "Paths were searched with the potential PET-MAD (PET-MAD-S 1.6, learned from r²SCAN without spin), with D3(BJ) added. From 2 choices of reacting atoms it relaxed 106 poses with the bonds half made, tried to climb from 15 of them to saddles, and drove the bonds from 10 other starts, and found 12 paths, repeats included. 6 of the lowest paths were then tried in DFT. The record gives one that runs downhill from the gas if there is one, and otherwise the lowest, preferring those without side reactions. Each saddle has a negative curvature in DFT, and was followed down on both sides. A lower path, or another reaction altogether, may exist. Any barrier between the gas and the path's start wasn't searched for in DFT. Beside those counts, a second search from 28 new starts, with another learned potential, offered DFT two further paths. The lowest product was also sought by a second search, from new starts.", "zero_point_terms": "They are harmonic, from the vibrations of 12 atoms at and around the reacting bonds, with all the others held. DFT's are from central differences of 0.03 Å, which soften the turning of an X–H, so that a free H₂'s or HF's reads up to about 200i cm⁻¹. "}, "known_errors": ["Where 17 saddles from the same search were set against experiments, mostly for small molecules on silicon and metals, r²SCAN+rVV10's energy from the gas was off by 0.38 eV on average (70% of their mean size), and too low in 16. Against seven measured activation energies of eliminations from silanes, halodisilanes and germanes in the gas, r²SCAN+rVV10 with zero-point terms was off by 0.18 eV on average (8%), and missed our mark on the changes between like reactions (0.28 eV off, or about 100% of their mean size). On those molecules ωB97M-V (7%) and CCSD(T) (5%) met our marks. The highest step of one atom's removal didn't predict the measured activation energies of eight whole etches of Si and SiO₂, and missed our mark. Three of those, all by halogens or their atoms, had a stage for which no path to a stable product was found, and the other five were off by 0.8 eV on average (about 80%). These checks, and any counts of repeated searches, are from calculations in our DFT code, another code. The quickest 26 of 28 steps that were searched afresh in both codes had the same sort of outcome, though in one a search found only a part of the path. Their r²SCAN+rVV10 barriers and other energies differed by a mean 0.018 eV (under 2%), and by at most 0.05 eV but for two reaction energies (0.13 and 0.28 eV), whose searches probably found different products. The other 2 weren't compared.", "In a random 44 steps with a whole barrier, a harder search from another seed moved that by a mean 0.04 eV (3%), and lowered no highest saddle by over 0.05 eV, but in two it found only a barrier 0.3 or 0.5 eV (5 or 48%) higher. Of eight with a partial or stray path, it lowered one by 1.05 eV (75% of those barriers' mean). Of 11 with no barrier, it gave a saddle in one. ", "Energies are electronic ones, extrapolated to no smearing, with no zero-point, thermal or entropy terms and no spin–orbit coupling. They hold for this slab and coverage, and the slab's size wasn't varied for this case.", "A surface that earlier steps prepared may not be in its lowest form. "], "doubts": ["This is one patch of 1.2 nm² of one glass, whose sites differ from each other and from other patches'. Its top has tetrahedra that share an edge, which may be unusually reactive."], "reacting_bonds": {"mechanism_searched": "The reacting Si atom gains F, and the N atom from which it parts gains CH₃.", "site_and_mechanism": "directly", "bonds_to_form": ["Si71–F102", "N70–C98"], "bonds_to_break": ["F102–C98", "Si71–N70"]}, "outcome": "One saddle was found on the path.", "values": [{"quantity": "barrier", "definition": "The energy of the saddle less that of the adsorbed complex. The path itself starts 0.07 eV above the latter, and no barrier between those two was calculated.", "eV": {"r²SCAN+rVV10": 2.73, "HSE06-D3(BJ)": 3.06, "rev-vdW-DF2": 2.61, "RPBE": 2.91}, "agreement": "The slab's 3 methods with dispersion span 0.45 eV, or 16% of r²SCAN+rVV10's value.", "zero_point_term_to_add_eV": {"r²SCAN+rVV10": -0.05}}, {"quantity": "saddle's energy from the gas", "definition": "The energy of the saddle less that of the reactants apart. It's negative where the saddle lies below the gas's level.", "eV": {"r²SCAN+rVV10": 2.34, "HSE06-D3(BJ)": 2.7, "rev-vdW-DF2": 2.25, "RPBE": 2.96}, "agreement": "The slab's 3 methods with dispersion agree on the sign, and span 0.45 eV, or 19% of r²SCAN+rVV10's value. RPBE, without dispersion, has the same sign as r²SCAN+rVV10.", "zero_point_term_to_add_eV": {"r²SCAN+rVV10": -0.02}}, {"quantity": "reverse barrier", "definition": "The energy of the saddle less that of the path's end.", "eV": {"r²SCAN+rVV10": 3.42, "HSE06-D3(BJ)": 3.66, "rev-vdW-DF2": 3.16, "RPBE": 3.29}, "agreement": "The slab's 3 methods with dispersion span 0.50 eV, or 15% of r²SCAN+rVV10's value.", "zero_point_term_to_add_eV": {"r²SCAN+rVV10": -0.11}}, {"quantity": "largest rise", "definition": "Each method's own largest rise from one state to a later one, between the reactants and the products, among the states that it calculated. In r²SCAN+rVV10 it's from the adsorbed complex to the saddle.", "eV": {"r²SCAN+rVV10": 2.73, "HSE06-D3(BJ)": 3.06, "rev-vdW-DF2": 2.61, "RPBE": 2.96}, "agreement": "The slab's 3 methods with dispersion span 0.45 eV, or 16% of r²SCAN+rVV10's value.", "zero_point_term_to_add_eV": {"r²SCAN+rVV10": -0.05}}, {"quantity": "adsorption energy", "definition": "The energy of the adsorbed complex less that of the reactants apart. It's negative where the gas binds, before it reacts. Only places near the reacting sites were searched.", "eV": {"r²SCAN+rVV10": -0.39, "HSE06-D3(BJ)": -0.36, "rev-vdW-DF2": -0.36, "RPBE": 0.05}, "agreement": "The slab's 3 methods with dispersion agree on the sign, and span 0.03 eV, or 8% of r²SCAN+rVV10's value. RPBE, without dispersion, has the opposite sign to r²SCAN+rVV10.", "zero_point_term_to_add_eV": {"r²SCAN+rVV10": 0.03}}, {"quantity": "reaction energy", "definition": "The energy of the path's end less that of the reactants apart. It's negative where the step releases energy. The product is the minimum in which this path ends, and may not be the lowest.", "eV": {"r²SCAN+rVV10": -1.08, "HSE06-D3(BJ)": -0.96, "rev-vdW-DF2": -0.91, "RPBE": -0.33}, "agreement": "The slab's 3 methods with dispersion agree on the sign, and span 0.17 eV, or 16% of r²SCAN+rVV10's value. RPBE, without dispersion, has the same sign as r²SCAN+rVV10.", "zero_point_term_to_add_eV": {"r²SCAN+rVV10": 0.08}}, {"quantity": "reaction energy to the lowest product found", "definition": "The same equation's energy, to the lowest product of a separate search over sites and conformers, which a learned potential proposed and DFT relaxed. No path to that product was calculated. This case's series take this value. Its route or site: directly. In it N66 is bonded to C98, Si63 and Si51; Si71 is bonded to F102, F96, F95 and N70; C98 is bonded to H100, H101, H99 and N66; F102 is bonded to Si71.", "eV": {"r²SCAN+rVV10": -1.33, "HSE06-D3(BJ)": -1.25, "rev-vdW-DF2": -1.19, "RPBE": -0.78}, "agreement": "The slab's 3 methods with dispersion agree on the sign, and span 0.14 eV, or 11% of r²SCAN+rVV10's value. RPBE, without dispersion, has the same sign as r²SCAN+rVV10."}], "rate_constants": {"about": "log₁₀ of rates in s⁻¹ over one saddle at one site, by harmonic transition-state theory. Each takes its method's energies, and r²SCAN+rVV10's quantum vibrations of the atoms that the zero-point terms cover, with those under 50 cm⁻¹ raised to that. The spread is that of the methods with dispersion. It isn't the whole error, since tunnelling, other paths, anharmonic motion and the other atoms' entropy are left out. None is given where a barrier is too low for the theory, or from a molecule that the method binds by under 3kT. They haven't been checked against measurements, and aren't rates of growth or etching.", "tables": [{"of": "From the gas over the saddle. It's for a free site and an ideal gas at 1 Torr, and holds while adsorbed molecules mostly desorb again. None is given where they would mostly fill the site.", "rates": [{"celsius": 25, "log10_per_second": {"r²SCAN+rVV10": -37.8, "HSE06-D3(BJ)": -43.8, "rev-vdW-DF2": -36.2, "RPBE": -48.3}, "spread_in_decades": 7.6}, {"celsius": 250, "log10_per_second": {"r²SCAN+rVV10": -20.7, "HSE06-D3(BJ)": -24.1, "rev-vdW-DF2": -19.8, "RPBE": -26.7}, "spread_in_decades": 4.3}, {"celsius": 600, "log10_per_second": {"r²SCAN+rVV10": -11.3, "HSE06-D3(BJ)": -13.4, "rev-vdW-DF2": -10.8, "RPBE": -14.9}, "spread_in_decades": 2.6}]}, {"of": "From the adsorbed complex over the saddle. The molecule can desorb instead, so this doesn't rank gases by how readily they react.", "rates": [{"celsius": 25, "log10_per_second": {"r²SCAN+rVV10": -34.4, "HSE06-D3(BJ)": -39.8, "rev-vdW-DF2": -32.3, "RPBE": null}, "spread_in_decades": 7.5}, {"celsius": 250, "log10_per_second": {"r²SCAN+rVV10": -14.9, "HSE06-D3(BJ)": -18.0, "rev-vdW-DF2": -13.7, "RPBE": null}, "spread_in_decades": 4.3}, {"celsius": 600, "log10_per_second": {"r²SCAN+rVV10": -4.5, "HSE06-D3(BJ)": -6.4, "rev-vdW-DF2": -3.8, "RPBE": null}, "spread_in_decades": 2.6}]}, {"of": "Backwards from the path's end over the saddle.", "rates": [{"celsius": 25, "log10_per_second": {"r²SCAN+rVV10": -43.4, "HSE06-D3(BJ)": -47.4, "rev-vdW-DF2": -39.0, "RPBE": -41.2}, "spread_in_decades": 8.4}, {"celsius": 250, "log10_per_second": {"r²SCAN+rVV10": -19.0, "HSE06-D3(BJ)": -21.3, "rev-vdW-DF2": -16.5, "RPBE": -17.8}, "spread_in_decades": 4.8}, {"celsius": 600, "log10_per_second": {"r²SCAN+rVV10": -6.0, "HSE06-D3(BJ)": -7.4, "rev-vdW-DF2": -4.5, "RPBE": -5.2}, "spread_in_decades": 2.9}]}]}, "states": {"about": "All of these are r²SCAN+rVV10's, unless a key names another method. An atom's number is its place in the cell, and a bonded neighbour is any atom within about 1.3 times the sum of the covalent radii, which at a saddle can be a mere contact. Energies count from the surface before the step, with any arriving gas far away. An imaginary wavenumber is from DFT's curvature along a direction that the optimiser's model gave, so its size is roughly a lower limit. Stiff vibrations are the harmonic ones above 1300 cm⁻¹, of the atoms around the reacting bonds alone. A slab's gap and edges are those of the whole thin slab at its k-points, surface states and underside included, so they aren't the material's own. Where a molecule has no bound empty level, its LUMO is a state of its box. The dipole is the whole cell's, and is positive where its positive end is on top. Bader's charges are from VASP's smooth valence density, in basins that critic2 found, and in tests lay up to 0.23 e from those of our DFT code (about 6% of Si's, and 10% of H's). ", "in_order": [{"state": "the surface before the step", "is": "a minimum", "lengths_Å": {"Si71–N70": 1.72}, "bonded_neighbours_Å": {"N70": "Si71 1.72, Si69 1.74, Si60 1.77", "Si71": "F95 1.58, F96 1.58, N70 1.72, N66 1.74"}, "bader_charges_e": {"N70": -2.31, "Si71": 3.19}, "gap_eV": {"r²SCAN+rVV10": 4.18, "HSE06-D3(BJ)": 5.04}, "band_edges_from_the_vacuum_eV": {"r²SCAN+rVV10": {"highest_filled": -6.28, "lowest_empty": -2.1}, "HSE06-D3(BJ)": {"highest_filled": -6.97, "lowest_empty": -1.93}}, "dipole_e_Å": -0.65}, {"state": "the arriving gas", "is": "a molecule of CH₃F", "lengths_Å": {"F102–C98": 1.39}, "stiff_vibrations_per_cm": [1467, 1481, 1483, 3018, 3108, 3110], "bonded_neighbours_Å": {"C98": "H101 1.09, H99 1.09, H100 1.09, F102 1.39", "F102": "C98 1.39"}, "bader_charges_e": {"C98": 0.56, "F102": -0.67}, "homo_lumo_gap_eV": {"r²SCAN+rVV10": 8.3, "HSE06-D3(BJ)": 9.04}}, {"state": "the adsorbed complex", "is": "a minimum off the path, the lowest that was found with the gas whole, which may lie at another site", "energy_eV": -0.39, "lengths_Å": {"F102–C98": 1.41, "F102–H88": 2.29, "F102–Si69": 3.15}, "stiff_vibrations_per_cm": [1459, 1477, 1484, 3031, 3128, 3138], "bonded_neighbours_Å": {"Si69": "N72 1.73, N50 1.74, N70 1.74, N57 1.81", "H88": "N67 1.02", "C98": "H99 1.09, H101 1.09, H100 1.09, F102 1.41", "F102": "C98 1.41"}, "bader_charges_e": {"Si69": 3.06, "H88": 0.5, "C98": 0.45, "F102": -0.68, "sum over the atoms from the gas": -0.01}, "gap_eV": {"r²SCAN+rVV10": 4.19, "HSE06-D3(BJ)": 5.07}, "dipole_e_Å": -0.58}, {"state": "the path's start", "is": "a minimum", "energy_eV": -0.32, "lengths_Å": {"Si71–F102": 4.3, "N70–C98": 3.32, "F102–C98": 1.4, "Si71–N70": 1.72}}, {"state": "the saddle", "is": "a saddle", "energy_eV": 2.34, "lengths_Å": {"Si71–F102": 1.78, "N70–C98": 2.33, "F102–C98": 1.99, "Si71–N70": 1.82}, "angles_deg": {"C98–F102–Si71": 104, "N70–Si71–F102": 82, "F102–C98–N70": 66, "Si71–N70–C98": 91}, "imaginary_wavenumber_per_cm": 498, "stiff_vibrations_per_cm": [1413, 1444, 3103, 3275, 3281], "bonded_neighbours_Å": {"N70": "Si69 1.77, Si60 1.78, Si71 1.82", "Si71": "F95 1.61, F96 1.61, F102 1.78, N70 1.82, N66 1.86", "C98": "H100 1.08, H99 1.08, H101 1.08", "F102": "Si71 1.78"}, "bader_charges_e": {"N70": -2.12, "Si71": 3.22, "C98": 0.12, "F102": -0.74, "sum over the atoms from the gas": -0.24}, "gap_eV": {"r²SCAN+rVV10": 1.61, "HSE06-D3(BJ)": 2.56}, "dipole_e_Å": -0.36}, {"state": "the path's end", "is": "a minimum", "energy_eV": -1.08, "lengths_Å": {"Si71–F102": 1.58, "N70–C98": 1.49, "F102–C98": 3.24, "Si71–N70": 3.1}, "stiff_vibrations_per_cm": [1449, 1493, 1503, 2978, 3071, 3111], "bonded_neighbours_Å": {"N70": "C98 1.49, Si69 1.71, Si60 1.74", "Si71": "F95 1.57, F96 1.57, F102 1.58, N66 1.71", "C98": "H101 1.09, H100 1.09, H99 1.10, N70 1.49", "F102": "Si71 1.58"}, "bader_charges_e": {"N70": -1.91, "Si71": 3.24, "C98": 0.36, "F102": -0.84, "sum over the atoms from the gas": -0.45}, "gap_eV": {"r²SCAN+rVV10": 4.2, "HSE06-D3(BJ)": 5.07}, "dipole_e_Å": -0.5}]}, "structures": {"about": "Positions in Å of the reacting groups and the atoms that hold them, with the vacuum along +z. The minima and saddles are r²SCAN+rVV10's. The slab is periodic in its plane, so two bonded atoms may be printed a cell apart.", "the path's start": "Si60 4.50 10.65 12.22; N66 2.90 13.52 12.64; Si69 2.20 9.41 12.93; N70 3.22 10.74 13.43; Si71 2.81 12.34 13.91; F95 3.85 12.76 15.03; F96 1.40 12.39 14.63; C98 3.91 9.16 16.27; H99 4.64 8.72 16.95; H100 2.92 9.20 16.73; H101 4.22 10.16 15.96; F102 3.83 8.35 15.13", "the saddle": "Si60 4.53 10.67 12.19; N66 2.88 13.46 12.63; Si69 2.22 9.44 12.87; N70 3.25 10.76 13.43; Si71 2.81 12.38 14.13; F95 4.11 13.04 14.81; F96 1.32 12.88 14.47; C98 4.07 10.05 15.49; H99 4.11 9.16 14.88; H100 3.66 9.93 16.48; H101 4.89 10.75 15.38; F102 2.62 11.41 15.62", "the path's end": "Si60 4.50 10.61 12.25; N66 2.93 13.77 12.78; Si69 2.21 9.31 12.89; N70 3.35 10.42 13.54; Si71 2.96 13.36 14.44; F95 4.32 12.69 14.85; F96 2.88 14.58 15.43; C98 3.82 10.00 14.88; H99 3.95 8.91 14.95; H100 3.11 10.30 15.65; H101 4.78 10.46 15.12; F102 1.72 12.46 14.84"}, "run_times": ["search for the lowest product with the learned potential PET-MAD and D3(BJ), 2 runs (97 to 102 atoms): 396 to 491 s each on 16 vCPUs (AMD EPYC).", "r²SCAN+rVV10 relaxation in VASP, with the learned potential PET-MAD choosing the steps, 2 runs (95 to 97 atoms): 328 to 342 s each on 16 vCPUs (AMD EPYC).", "r²SCAN+rVV10 single point in VASP, after a rough start in RPBE, 12 runs (95 to 102 atoms): 189 to 636 s each on 32 vCPUs (AMD EPYC, Intel Xeon).", "r²SCAN+rVV10 relaxation of a molecule in VASP, with the learned potential PET-MAD choosing the steps, 2 runs (2 to 5 atoms): 112 to 391 s each on 8 vCPUs (AMD EPYC).", "r²SCAN+rVV10 single point of a molecule in VASP, after a rough start in RPBE, 2 runs (2 to 5 atoms): 94 to 122 s each on 8 vCPUs (AMD EPYC).", "relaxations with the learned potential PET-MAD and D3(BJ) (97 atoms): 327 s on 8 vCPUs (AMD EPYC).", "search for the step's paths with the learned potential PET-MAD and D3(BJ) (102 atoms): 5,892 s on 16 vCPUs (AMD EPYC).", "starts for a second search with the learned potential PET-MAD and D3(BJ) (102 atoms): 538 s on 8 vCPUs (AMD EPYC).", "searches for saddles and their ends with a learned potential, and not DFT (102 atoms): 134 s on one shared H100.", "single points on a second search's paths with the learned potential PET-MAD and D3(BJ) (102 atoms): 114 s on 4 vCPUs (AMD EPYC).", "r²SCAN+rVV10 relaxation in VASP, with the learned potential PET-MAD choosing the steps, 7 runs (97 to 102 atoms): 179 to 375 s each on 32 vCPUs (AMD EPYC, Intel Xeon).", "r²SCAN+rVV10 search for saddles and their ends in VASP, with the learned potential PET-MAD choosing the steps (102 atoms): 19,152 s on 32 vCPUs (Intel Xeon).", "first guesses at the step's saddles with the learned potential PET-MAD and D3(BJ) (102 atoms): 464 s on 16 vCPUs (AMD EPYC).", "relaxations with a learned potential, and not DFT (102 atoms): 45 s on one shared H100.", "checks of the proposed structures with the learned potential PET-MAD and D3(BJ) (102 atoms): 22 s on 8 vCPUs (Intel Xeon).", "rev-vdW-DF2 single point in VASP, after a rough start in RPBE, 5 runs (97 to 102 atoms): 99 to 290 s each on 16 vCPUs (AMD EPYC, Intel Xeon).", "RPBE single point in VASP, after a rough start in RPBE, 5 runs (97 to 102 atoms): 85 to 237 s each on 16 vCPUs (AMD EPYC).", "HSE06-D3(BJ) single point in VASP, after a rough start in RPBE, 5 runs (97 to 102 atoms): 155 to 1,166 s each on 32 vCPUs (AMD EPYC).", "rev-vdW-DF2 single point of a molecule in VASP, after a rough start in RPBE (5 atoms): 35 s on 8 vCPUs (AMD EPYC).", "RPBE single point of a molecule in VASP, after a rough start in RPBE (5 atoms): 16 s on 8 vCPUs (AMD EPYC).", "HSE06-D3(BJ) single point of a molecule in VASP, after a rough start in RPBE (5 atoms): 29 s on 8 vCPUs (AMD EPYC).", "r²SCAN+rVV10 force constants by finite differences in VASP, 4 runs (97 to 102 atoms): 1,908 to 5,281 s each on 32 vCPUs (AMD EPYC, Intel Xeon).", "r²SCAN+rVV10 force constants by finite differences in VASP (5 atoms): 581 s on 8 vCPUs (AMD EPYC)."]}